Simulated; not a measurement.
{"formula": "Sr2BiGeS5", "space_group": "Cmc2_1", "property": "surface energy and work function", "of": {"face": "(1 3 2)", "terminations": ["Ge (out of GeS), with 2 S at 0.41 Å, Sr2S at 0.55 Å and S at 0.78 Å beneath it as cut", "S, with S (out of GeS) at 0.69 Å and Sr at 0.86 Å beneath it as cut"]}, "method": {"name": "r²SCAN+rVV10 on a slab", "program": "dft"}, "notes": ["The cut isn't flat, but goes round some atoms.", "The slab's two sides differ, so its energy and stress are their means, and any pair of numbers is in the order of the terminations.", "The slab is bare and stoichiometric. A learned potential (PET-OMat) chose its cut and starting positions, from which r²SCAN+rVV10 relaxed it, with its middle held.", "The values leave out spin–orbit coupling."], "caution": "Some of these results are doubtful; see the notes after them.", "values": {"mean_surface_energy_J_per_m2": null, "work_function_eV": null}, "structure": {"cell": {"a": 4.246, "b": 17.356, "c": 12.026}, "sites": [["Sr", "4a", 0, 0.1122, 0], ["Sr", "4a", 0, 0.1239, 0.3543], ["Bi", "4a", 0, 0.2048, 0.6512], ["Ge", "4a", 0, 0.453, 0.2536], ["S", "4a", 0, 0.0264, 0.6794], ["S", "4a", 0, 0.2884, 0.0002], ["S", "4a", 0, 0.3249, 0.3156], ["S", "4a", 0, 0.3527, 0.6762], ["S", "4a", 0, 0.4934, 0.924]], "relaxed_in": "r²SCAN+rVV10", "starting_structure": "a calculated one from the Alexandria database", "slab": {"atoms": 72, "thickness_A": 11.9, "surface_cell": {"a": 10.76, "b": 14.72, "gamma": 70.0}}}, "ground_state": {"method": "r²SCAN+rVV10", "program": "dft", "energy_above_hull_meV_per_atom": 36, "magnetic_order": "none"}, "notes_on_the_results": {"notes": ["More than 3.5 Å below the face, neighbouring atoms move 1.4 Å against each other as the slab relaxes, so it may no longer be a piece of this crystal. So its figures are unreliable, and none is given as a value.", "The cut breaks 10.7 Sr–S (3.04 to 3.52 Å), 3.4 Bi–S (2.58 to 2.95 Å) and 1.3 Ge–S (2.33 Å) bonds per nm², besides 0.7 Bi–S (3.11 Å) contacts, for the two new faces together.", "The remaining notes are on the crystal's structure and ground state.", "Spin–orbit coupling takes the ground state's density of states at the Fermi level from 0.04 to 0.12 per eV per atom."], "on_the_method": {"known_error": "None applies, since it gives no value."}}, "run_times": {"this_property": ["The learned potential PET-OMat, first guess at the structure, which DFT may not use (18 atoms): 17 s on 4 vCPUs (AMD EPYC).", "The learned potential PET-OMat, screening and relaxations of candidate slabs, 3 runs (at most 112 atoms): from 89 s (1 face) to 6.3 min (14 faces) on 16 vCPUs (AMD EPYC), summing to 9.3 min.", "r²SCAN+rVV10 relaxation in a fixed cell, 5 runs (cell with vacuum): from 34 s (36 atoms, 27 k-points, 5 steps) to 2.7 min (72 atoms, 12 k-points, 8 steps) on 16 vCPUs (AMD EPYC), summing to 8.0 min.", "r²SCAN+rVV10 single point, 8 runs: from 37 s (18 atoms, 520 k-points) to 3.0 min (72 atoms, 24 k-points, cell with vacuum) on 16 vCPUs, summing to 13 min.", "r²SCAN+rVV10 single point with band energies (72 atoms, 24 k-points, bands at 14 k-points, cell with vacuum): 4.4 min on 16 vCPUs (AMD EPYC).", "Together these used 9.2 vCPU-hours.", "These runs were for 5 cuts of its faces together."]}}